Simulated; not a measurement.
{"formula": "Rh2CoAl", "space_group": "P4/mmm", "property": "Bader charges", "method": {"name": "r²SCAN, with Bader's analysis of the density", "program": "our DFT code", "known_error": "In our tests on over 100 crystals, our DFT code's and VASP's mean charges of an element differed by 0.01 e in the median, and by about 0.3 e at most, in perchlorates, where our DFT code's match a calculation with all the electrons."}, "notes": ["A Bader charge is not an oxidation state: in a salt it's usually smaller, and in an alloy it also counts how the atoms share the space.", "Our own script averages the atoms' charges, and gives any maximum of the density on a bond between two like atoms of a non-metal or metalloid to those atoms.", "Electrons between the atoms, as in an electride, count as an atom's unless the density has a maximum there.", "The remaining notes are on the crystal's structure and ground state.", "r²SCAN puts the magnetic metals Cr, Fe and Co too low in energy beside many of their compounds, so one that has been made can seem unstable, most of all where that element is among its competing phases.", "r²SCAN can give a metal moments that are too large, or that the real one lacks, and can choose the wrong order."], "values": {"mean_charges_e": {"Rh": -1.28, "Co": 0.44, "Al": 2.11}, "mean_basin_volumes_Å3": {"Rh": 18.4, "Co": 10.5, "Al": 4.8}}, "structure": {"cell": {"a": 2.922, "c": 6.1}, "sites": [["Rh", "2g", 0, 0, 0.2554], ["Co", "1c", 0.5, 0.5, 0], ["Al", "1d", 0.5, 0.5, 0.5]], "relaxed_in": "r²SCAN", "starting_structure": "a calculated one from the Alexandria database"}, "ground_state": {"method": "r²SCAN", "program": "our DFT code", "energy_above_hull_meV_per_atom": 50, "magnetic_order": "ferromagnetic"}, "run_times": {"this_property": ["Our DFT code, r²SCAN single point with Bader charges (4 atoms, 4,046 k-points, spin-polarised): 1.9 min on 4 vCPUs (Intel Xeon)."]}}